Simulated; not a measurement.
{"series": "The 180° wall on (100), in PbTiO₃, a bulk crystal with a and b held at SrTiO₃'s measured lattice constant (doi:10.1007/s002690000103) and c relaxed, as in an epitaxial film, with a vacancy of O, with a charge of +2, at (0.5, 0.5, 0) of the non-polar parent's cell", "what_changes": "the cell's width", "about": "These values are gathered from the members' own records, and the series may have further members that aren't given here. A pair of members is compared in the methods that have both. The methods disagree on it if two put it in opposite orders, each by more than any stated margin, and it's otherwise too close to tell if one is within that margin. Signs are counted likewise. A percentage is null where the mean size is within the margin. Agreement between methods doesn't show that they're right.", "quantities": [{"quantity": "the defect's binding energy to the wall, in eV", "methods_and_checks": ["Plane-wave PAW DFT at 0 K in the DFT code. The structures are r²SCAN+rVV10's, and the other methods are single points on those. No measured binding energy was found. In cells of 1.5 to 2.25 times the area, those of 54 cases in wurtzites changed on average by 7% of their mean size (one more took another form), three in PbTiO₃ by 27% and nine in HfO₂ by 23%."], "members": [{"member": "one defect to 65 Å²", "note": "Deep in A the defect shifted 1 of the rows beside it by over a third of a reversal. Deep in B the defect shifted 1 of the rows beside it by over a third of a reversal. ", "r²SCAN+rVV10": 0.246, "r²SCAN": 0.252, "PBEsol": 0.222, "LDA": 0.252, "HSE06": 0.282}, {"member": "one defect to 145 Å²", "r²SCAN+rVV10": 0.326, "r²SCAN": 0.333, "PBEsol": 0.295, "LDA": 0.324, "HSE06": 0.383}], "agreement": {"margin": 0.02, "all methods": {"on_each_member's_sign": {"agree": 2, "disagree": 0}, "on_each_pair's_order": {"agree": 1, "disagree": 0}}, "r²SCAN against r²SCAN+rVV10": {"on_each_member's_sign": {"agree": 2, "disagree": 0}, "on_each_pair's_order": {"agree": 1, "disagree": 0}, "mean_difference": 0.0065, "mean_absolute_difference_as_percent_of_the_mean_size": 2.3, "mean_absolute_difference_in_changes_between_members_as_percent_of_their_mean_size": 1.3}, "PBEsol against r²SCAN+rVV10": {"on_each_member's_sign": {"agree": 2, "disagree": 0}, "on_each_pair's_order": {"agree": 1, "disagree": 0}, "mean_difference": -0.0275, "mean_absolute_difference_as_percent_of_the_mean_size": 9.6, "mean_absolute_difference_in_changes_between_members_as_percent_of_their_mean_size": 8.8}, "LDA against r²SCAN+rVV10": {"on_each_member's_sign": {"agree": 2, "disagree": 0}, "on_each_pair's_order": {"agree": 1, "disagree": 0}, "mean_difference": 0.002, "mean_absolute_difference_as_percent_of_the_mean_size": 1.4, "mean_absolute_difference_in_changes_between_members_as_percent_of_their_mean_size": 10.0}, "HSE06 against r²SCAN+rVV10": {"on_each_member's_sign": {"agree": 2, "disagree": 0}, "on_each_pair's_order": {"agree": 1, "disagree": 0}, "mean_difference": 0.0465, "mean_absolute_difference_as_percent_of_the_mean_size": 16.3, "mean_absolute_difference_in_changes_between_members_as_percent_of_their_mean_size": 26.3}}}, {"quantity": "the barrier of the step through the defect, as the mean of its two directions, less the clean wall's, in eV", "methods_and_checks": ["Plane-wave PAW DFT at 0 K in the DFT code. The structures are r²SCAN+rVV10's, and the other methods are single points on those. These barriers are for a periodic cell, and none has been checked against a measurement. In AlN eight defects' effects on one changed by 100% of their mean size, on average, in a cell of twice the area. The wall was held flat, so that all the rows of atoms in one plane reverse together. A wall that moves row by row meets lower barriers."], "members": [{"member": "one defect to 65 Å²", "note": "Deep in A the defect shifted 1 of the rows beside it by over a third of a reversal. Deep in B the defect shifted 1 of the rows beside it by over a third of a reversal. ", "r²SCAN+rVV10": -0.142, "r²SCAN": -0.147, "PBEsol": -0.144, "LDA": -0.151, "HSE06": -0.165}, {"member": "one defect to 145 Å²", "r²SCAN+rVV10": -0.274, "r²SCAN": -0.284, "PBEsol": -0.279, "LDA": -0.315, "HSE06": -0.328}], "agreement": {"margin": 0.02, "all methods": {"on_each_member's_sign": {"agree": 2, "disagree": 0}, "on_each_pair's_order": {"agree": 1, "disagree": 0}}, "r²SCAN against r²SCAN+rVV10": {"on_each_member's_sign": {"agree": 2, "disagree": 0}, "on_each_pair's_order": {"agree": 1, "disagree": 0}, "mean_difference": -0.0075, "mean_absolute_difference_as_percent_of_the_mean_size": 3.6, "mean_absolute_difference_in_changes_between_members_as_percent_of_their_mean_size": 3.8}, "PBEsol against r²SCAN+rVV10": {"on_each_member's_sign": {"agree": 2, "disagree": 0}, "on_each_pair's_order": {"agree": 1, "disagree": 0}, "mean_difference": -0.0035, "mean_absolute_difference_as_percent_of_the_mean_size": 1.7, "mean_absolute_difference_in_changes_between_members_as_percent_of_their_mean_size": 2.3}, "LDA against r²SCAN+rVV10": {"on_each_member's_sign": {"agree": 2, "disagree": 0}, "on_each_pair's_order": {"agree": 1, "disagree": 0}, "mean_difference": -0.025, "mean_absolute_difference_as_percent_of_the_mean_size": 12.0, "mean_absolute_difference_in_changes_between_members_as_percent_of_their_mean_size": 24.2}, "HSE06 against r²SCAN+rVV10": {"on_each_member's_sign": {"agree": 2, "disagree": 0}, "on_each_pair's_order": {"agree": 1, "disagree": 0}, "mean_difference": -0.0385, "mean_absolute_difference_as_percent_of_the_mean_size": 18.5, "mean_absolute_difference_in_changes_between_members_as_percent_of_their_mean_size": 23.5}}}, {"quantity": "the highest climb to pass the defect, in the harder direction, less the clean wall's barrier, in eV", "methods_and_checks": ["Plane-wave PAW DFT at 0 K in the DFT code. The structures are r²SCAN+rVV10's, and the other methods are single points on those. These barriers are for a periodic cell, and none has been checked against a measurement. In AlN eight defects' effects on one changed by 100% of their mean size, on average, in a cell of twice the area. The wall was held flat, so that all the rows of atoms in one plane reverse together. A wall that moves row by row meets lower barriers."], "members": [{"member": "one defect to 65 Å²", "note": "Deep in A the defect shifted 1 of the rows beside it by over a third of a reversal. Deep in B the defect shifted 1 of the rows beside it by over a third of a reversal. ", "r²SCAN+rVV10": 0.248, "r²SCAN": 0.254, "PBEsol": 0.223, "LDA": 0.253, "HSE06": 0.285}, {"member": "one defect to 145 Å²", "r²SCAN+rVV10": 0.327, "r²SCAN": 0.334, "PBEsol": 0.296, "LDA": 0.324, "HSE06": 0.383}], "agreement": {"margin": 0.02, "all methods": {"on_each_member's_sign": {"agree": 2, "disagree": 0}, "on_each_pair's_order": {"agree": 1, "disagree": 0}}, "r²SCAN against r²SCAN+rVV10": {"on_each_member's_sign": {"agree": 2, "disagree": 0}, "on_each_pair's_order": {"agree": 1, "disagree": 0}, "mean_difference": 0.0065, "mean_absolute_difference_as_percent_of_the_mean_size": 2.3, "mean_absolute_difference_in_changes_between_members_as_percent_of_their_mean_size": 1.3}, "PBEsol against r²SCAN+rVV10": {"on_each_member's_sign": {"agree": 2, "disagree": 0}, "on_each_pair's_order": {"agree": 1, "disagree": 0}, "mean_difference": -0.028, "mean_absolute_difference_as_percent_of_the_mean_size": 9.7, "mean_absolute_difference_in_changes_between_members_as_percent_of_their_mean_size": 7.6}, "LDA against r²SCAN+rVV10": {"on_each_member's_sign": {"agree": 2, "disagree": 0}, "on_each_pair's_order": {"agree": 1, "disagree": 0}, "mean_difference": 0.001, "mean_absolute_difference_as_percent_of_the_mean_size": 1.4, "mean_absolute_difference_in_changes_between_members_as_percent_of_their_mean_size": 10.1}, "HSE06 against r²SCAN+rVV10": {"on_each_member's_sign": {"agree": 2, "disagree": 0}, "on_each_pair's_order": {"agree": 1, "disagree": 0}, "mean_difference": 0.0465, "mean_absolute_difference_as_percent_of_the_mean_size": 16.2, "mean_absolute_difference_in_changes_between_members_as_percent_of_their_mean_size": 24.1}}}]}